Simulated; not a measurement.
{"formula": "Zn3Mn3O8", "space_group": "C2/m", "property": "Bader charges", "method": {"name": "r²SCAN+U (U = 1.7 eV on Mn), with Bader's analysis of the density", "program": "our DFT code", "known_error": "In our tests on over 100 crystals, our DFT code's and VASP's mean charges of an element differed by 0.01 e in the median, and by about 0.3 e at most, in perchlorates, where our DFT code's match a calculation with all the electrons."}, "notes": ["Sites are numbered by element in the order of the structure's list, and are given only where an element's atoms differ by 0.05 e or more.", "A Bader charge is not an oxidation state: in a salt it's usually smaller, and in an alloy it also counts how the atoms share the space.", "Our own script averages the atoms' charges, and gives any maximum of the density on a bond between two like atoms of a non-metal or metalloid to those atoms.", "The remaining notes are on the crystal's structure and ground state.", "In our tests on oxides, the gap in r²SCAN with a U missed measured ones by 0.5 eV on average, and was about as often too wide as too narrow.", "r²SCAN+U can choose the wrong magnetic order, or give one to a crystal that really has none."], "structure": {"cell": {"a": 10.11, "b": 5.973, "c": 6.009, "beta": 125.43}, "sites": [["Zn", "2a", 0, 0, 0], ["Zn", "4i", 0.3747, 0, 0.6008], ["Mn", "2c", 0, 0, 0.5], ["Mn", "4e", 0.25, 0.25, 0], ["O", "4i", 0.2311, 0, 0.718], ["O", "4i", 0.2462, 0, 0.1993], ["O", "8j", 0.0135, 0.2259, 0.7434]], "relaxed_in": "r²SCAN+U (U = 1.7 eV on Mn)", "starting_structure": "a guess, made by putting other elements into another crystal's structure, and relaxing or resizing it with learned potentials"}, "values": {"mean_charges_e": {"Zn": 1.35, "Mn": 1.89, "O": -1.22}, "charges_of_unlike_sites_e": {"Mn1": 2.0, "Mn2": 1.83}, "mean_basin_volumes_Å3": {"Zn": 10.0, "Mn": 7.4, "O": 11.9}}, "ground_state": {"method": "r²SCAN+U", "program": "our DFT code", "energy_above_hull_meV_per_atom": 15, "magnetic_order": "ferromagnetic"}, "notes_on_the_results": {"notes": ["The remaining notes are on the crystal's structure and ground state.", "The gap depends on the magnetic order: on the k-points of the final runs in r²SCAN+U, an order with opposed spins at +1.9 meV per Mn has a gap about 0.4 eV wider than the given order's."]}, "run_times": {"this_property": ["Our DFT code, r²SCAN+U single point with Bader charges (14 atoms, 294 k-points, spin-polarised): 30 s on 16 vCPUs (AMD EPYC)."]}}